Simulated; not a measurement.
{"formula": "Ag2Ga2Te3Se", "space_group": "C2", "property": "relaxed structure and formation energy", "method": {"name": "r²SCAN+rVV10", "program": "dft", "known_error": "On compounds with a large volume per atom in our tests, it missed measured formation enthalpies by 0.06 eV per atom and volumes by 1.7% on average. Its competing phases and elements may have used any of our builds. Put on one zero, their energies agreed within 0.13 meV per atom in nine of ten, but about one magnetic run in fifty ended in another state."}, "notes": ["A learned potential took the relaxation's first steps, and DFT finished it. No distortion of lower symmetry was looked for, except any that an order of spins or orbitals brings, so the crystal may be unstable against one.", "The values with spin–orbit coupling rest on a further run, with no atom moved. All the others leave it out.", "The hull is built from a list of measured and predicted phases of these elements, in the same method. Most of those were relaxed by a learned potential and then loosely by DFT, which in a few left the potential's cell as it was.", "In our tests the cohesive energies of 22 transition metals missed by 0.4 eV per atom on average, and a compound carries its elements' errors in proportion.", "A label such as Te1 counts that element's sites, in the structure's order.", "The formation energy is relative to fcc Ag, α-Ga, trigonal Te and trigonal Se.", "Our list of phases has no other structure of this formula, so none was compared.", "r²SCAN+rVV10 puts Cu's and Ag's filled d levels too high, so such a compound's gap is typically 0.6 to 1.1 eV too narrow, and can close.", "With spin–orbit coupling a gap in r²SCAN+rVV10 is usually too narrow, so it needn't be nearer the real one than the gap without."], "structure": {"cell": {"a": 13.197, "b": 6.291, "c": 6.198, "beta": 117.02}, "sites": [["Ag", "4c", 0.1179, 0, 0.857], ["Ga", "4c", 0.1218, 0.4778, 0.3822], ["Te", "2a", 0, 0.7118, 0], ["Te", "4c", 0.2499, 0.7345, 0.7341], ["Se", "2b", 0, 0.2663, 0.5]], "relaxed_in": "r²SCAN+rVV10", "before_relaxation": {"source": "a calculated one from the Open Quantum Materials Database", "space_group": "C2", "cell": {"a": 13.492, "b": 6.361, "c": 6.298, "beta": 116.9}, "sites": [["Ag", "4c", 0.1202, 0, 0.8621], ["Ga", "4c", 0.1211, 0.4791, 0.3827], ["Te", "2a", 0, 0.7153, 0], ["Te", "4c", 0.2498, 0.7374, 0.7341], ["Se", "2b", 0, 0.2634, 0.5]]}}, "values": {"formation_energy_eV_per_atom": -0.347, "energy_above_hull_meV_per_atom": 9, "cohesive_energy_eV_per_atom": 3.17, "band_gap_eV": 0.77, "gap_is_direct": true, "least_direct_gap_eV": 0.77, "density_g_per_cm3": 5.92, "volume_Å3_per_atom": 28.65, "magnetic_order": "none", "formation_energy_with_spin_orbit_eV_per_atom": -0.34, "band_gap_with_spin_orbit_eV": 0.63, "least_direct_gap_with_spin_orbit_eV": 0.63, "dimensions_of_bonding": 3, "is_polar": true, "nearest_neighbours_Å": {"Ga–Se": 2.44, "Ga–Te": 2.62, "Ag–Se": 2.65}, "neighbours": {"Ag": "1 Se at 2.65 Å and 3 Te (2 at 2.76 and 1 at 2.78 Å) [AgSeTe₃ tetrahedron, angles 102 to 119°]", "Ga": "1 Se at 2.44 Å and 3 Te (2 at 2.62 and 1 at 2.63 Å) [GaSeTe₃ tetrahedron]", "Te1": "2 Ga at 2.63 Å and 2 Ag at 2.78 Å", "Te2": "2 Ga at 2.62 Å and 2 Ag at 2.76 Å", "Se": "2 Ga at 2.44 Å and 2 Ag at 2.65 Å"}, "lowest_mixture_of_other_formulas": [{"formula": "AgGaTe2", "space_group": "I-42d", "share_of_atoms": 0.667, "formation_energy_eV_per_atom": -0.301, "structure_is_from": "the Materials Project"}, {"formula": "Ga2Se3", "space_group": "Cc", "share_of_atoms": 0.208, "formation_energy_eV_per_atom": -0.694, "structure_is_from": "the Materials Project"}, {"formula": "Ag2Te", "space_group": "P2_1/c", "share_of_atoms": 0.125, "formation_energy_eV_per_atom": -0.081, "structure_is_from": "the Materials Project"}], "energy_above_that_mixture_meV_per_atom": 9}, "notes_on_the_results": {"notes": ["Through its 3 Te and 1 Se, Ag shares corners with 4 Ag (Ag–Se/Te–Ag 99 to 107°) and 8 Ga. Through its 3 Te and 1 Se, Ga shares corners with 8 Ag and 4 Ga (Ga–Se/Te–Ga 112 to 114°).", "No moments survive from a start with parallel spins.", "The band gap is direct, at Γ."]}, "run_times": {"relaxation_and_ground_state": ["The learned potential PET-MAD, first guess at the structure, which DFT may not use (8 atoms): 13 s on 4 vCPUs (AMD EPYC).", "r²SCAN+rVV10 single point, 4 runs (8 atoms): from 11 s (60 k-points) to 23 s (192 k-points) on 4 vCPUs (AMD EPYC), summing to 71 s.", "r²SCAN+rVV10 relaxation (8 atoms, 75 k-points, 5 steps): 9 s on 16 vCPUs (AMD EPYC).", "r²SCAN+rVV10 single point with band energies (8 atoms, 120 k-points, bands at 157 k-points): 13 s on 16 vCPUs (AMD EPYC).", "r²SCAN+rVV10 single point with band energies (8 atoms, 120 k-points, bands at 5 k-points): 14 s on 4 vCPUs (AMD EPYC).", "r²SCAN+rVV10+SOC single point with band energies, 2 runs (8 atoms, 60 k-points): 18 s (bands at 10 k-points) and 24 s (with a search for the band edges over many further k-points) on 16 vCPUs (AMD EPYC).", "Together these used 24 vCPU-minutes."]}}